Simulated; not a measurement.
{"formula": "K3Nd(C2O4)3·3H2O", "space_group": "P-1", "property": "band gap", "method": {"name": "HSE06, without phonons or spin–orbit coupling", "program": "our DFT code", "known_error": "In our tests on crystals other than halides to which it gave 4 to 6 eV, HSE06 missed 14 measured band gaps by 0.4 eV on average, nearly always too narrow, and 28 edges of absorption by as much, either way."}, "notes": ["Real 4f levels can lie within the gap, and absorb light below it.", "Coordinates of k are in the reciprocal axes of the conventional cell.", "The remaining notes are on the crystal's structure and ground state.", "Nd is calculated as trivalent, with its 4f electrons held in the core, so their moment and levels are left out. Its PAW file is pslibrary's, regenerated with an added f projector that was set by agreement with VASP."], "structure": {"cell": {"a": 8.405, "b": 9.261, "c": 9.626, "alpha": 97.77, "beta": 90, "gamma": 95.8}, "sites": [["K", "2i", 0.0472, 0.3137, 0.387], ["K", "2i", 0.2932, 0.1385, 0.1105], ["K", "2i", 0.3438, 0.7905, 0.3027], ["Nd", "2i", 0.2317, 0.3544, 0.7732], ["H", "2i", 0.1383, 0.8557, 0.9747], ["H", "2i", 0.2731, 0.101, 0.5289], ["H", "2i", 0.2728, 0.7616, 0.9967], ["H", "2i", 0.3775, 0.2363, 0.4933], ["H", "2i", 0.3764, 0.0103, 0.7964], ["H", "2i", 0.4289, 0.8859, 0.6898], ["C", "2i", 0.0353, 0.4594, 0.0568], ["C", "2i", 0.0356, 0.9281, 0.3215], ["C", "2i", 0.0696, 0.0194, 0.7912], ["C", "2i", 0.3259, 0.6183, 0.5985], ["C", "2i", 0.4701, 0.5769, -0.0005], ["C", "2i", 0.4929, 0.5806, 0.6474], ["O", "2i", 0.0005, 0.798, 0.3466], ["O", "2i", 0.0084, 0.5068, 0.8192], ["O", "2i", 0.026, 0.9005, 0.8328], ["O", "2i", 0.1302, 0.367, 0.0171], ["O", "2i", 0.1476, 0.0161, 0.375], ["O", "2i", 0.1938, 0.1036, 0.8324], ["O", "2i", 0.2139, 0.5142, 0.5906], ["O", "2i", 0.2136, 0.8374, 0.0466], ["O", "2i", 0.3112, 0.7442, 0.573], ["O", "2i", 0.3404, 0.1863, 0.5738], ["O", "2i", 0.3516, 0.5849, 0.9232], ["O", "2i", 0.3904, 0.3244, 0.3506], ["O", "2i", 0.4554, 0.3163, 0.925], ["O", "2i", 0.4707, 0.9642, 0.7631], ["O", "2i", 0.4954, 0.4544, 0.682]], "relaxed_in": "r²SCAN+rVV10", "starting_structure": "a calculated one from the Materials Project"}, "values": {"band_gap_eV": 4.93, "gap_type": "indirect, but nearly direct", "valence_top_at": "zone-boundary point k = (0, 0.5, 0)", "conduction_bottom_at": "zone-boundary point k = (0, 0, 0.5)", "least_direct_gap_eV": 4.96, "least_direct_gap_at": "zone-boundary point k = (0, 0.5, 0)"}, "ground_state": {"method": "r²SCAN+rVV10", "program": "our DFT code", "energy_above_hull_meV_per_atom": 54, "band_gap_eV": 3.6, "magnetic_order_without_4f_moments": "none"}, "run_times": {"this_property": ["Our DFT code, HSE06 single point with band energies (62 atoms, 8 k-points, bands at 6 k-points): 7.0 min on 32 vCPUs (AMD EPYC)."]}}